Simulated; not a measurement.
{"subject": "Diffusion of one Mo adatom on Co(0001) with a quarter monolayer of Cl", "series": ["Adatoms on Co(0001) with a quarter monolayer of Cl, in which the adatom changes", "Mo adatoms on Co(0001), with a quarter monolayer of an adsorbate, in which the adsorbate changes"], "substrate": "The cell has Co₆₄Cl₄ and one adatom, in 10.06 × 10.06 Å at 60°, and is 23.6 Å high. It was cut from the hcp crystal (a = 2.516 Å in RPBE, and r²SCAN+rVV10's c/a of 1.626), with close-packed rows along x, and its lowest 32 atoms are held. The added element's arrangement is a chosen model, p(2×2) and begun in the hcp hollows, and wasn't compared with others, such as mixed, clustered or misfitted ones. In RPBE the slab's moments of over 0.3 μB are all parallel. The clean slab was relaxed in each semilocal method, also from one random shake, which found nothing lower by over 0.02 eV. No other reconstruction was tried, whatever the real face does.", "method": {"RPBE": "Plane-wave PAW in the DFT code, with a cutoff of 420 eV (the middle of a smooth one), 3 × 3 k-points centred on Γ, Gaussian smearing of 0.15 eV extrapolated to zero, and a dipole correction. Spin is collinear, with a free moment. Each site and saddle is converged to 0.03 eV/Å on DFT's own forces, and each saddle's DFT curvature along its path is negative or nearly zero, unless a doubt says otherwise. Forces had an SCF tolerance of 1e-6 eV an atom, which is looser than the default. Each energy had the default, and the program's search for lower electronic states. In a magnetic slab that search keeps the order of the slab's moments.", "r²SCAN+rVV10": "Converged in the same way at its own lattice constant (-2.1%), with a cutoff of 510 eV. Its points began at RPBE's, and it had no search of its own for other sites or paths.", "search": "The learned potential PET-OMat-S v1.0.0, corrected to this case's 14 RPBE points, proposed the structures. From 9 unlike places it found 0 sites and traced 0 paths between sites. Exchange with the surface's atoms isn't covered. Every energy here is DFT's, but which sites a saddle joins, and the stability of each point in other directions, rest on that corrected potential.", "left_out": "The energies have no zero-point or thermal part, and no spin–orbit coupling. The cell is neutral, and the surface has no defects but those named."}, "known_errors": ["No measurement on a strained, capped, alloyed or partly covered metal was compared. Against 87 measured barriers on flat faces, mostly of metals, r²SCAN+rVV10's median error is 26% (0.08 eV), more often too high than too low, which misses our mark of 20%. Between cases that share an adatom or a substrate and differ by over 0.1 eV, it has the right order in 169 of 186 pairs, with a mean error of 47% of the mean difference. The measurements have errors too, and those of different laboratories sometimes differ severalfold. On the 67 that all three have, the median errors are 25% in r²SCAN+rVV10, 26% in PBEsol and 19% in RPBE.", "Against 26 measured adsorption energies of metal atoms, nearly all on metals, r²SCAN+rVV10's median error is 26% (0.53 eV; always guessing the measured median gives 15%), and it binds too strongly in 21. That misses our mark of 10%.", "A harder search from other starts, begun on another potential, was made for 24 random cases of this sort. It changed none of 31 barriers by over 0.03 eV, and 2 more had a value in only one of the searches. Rearranged structures are only met by chance, and it met one over 0.1 eV below the usual search's lowest in 1 of those cases. In one its lowest site was 1.6 eV (20%) higher.", "In 15 random cases on flat metals, two more layers with a finer k-mesh and more vacuum changed barriers by a mean of 0.01 eV (2% of their mean size) and at most 0.03 eV, and adsorption energies by a mean of 0.04 eV (1% or less of their mean size) and at most 0.14 eV. In 1 case the larger cell gave no barrier. In one more the two cells' lowest sites were unlike structures, 2.8 eV apart.", "In 11 random cases on flat metals, a wider cell changed barriers by a mean of 0.01 eV (3% of their mean size) and at most 0.07 eV, and adsorption energies by a mean of 0.04 eV (1% of their mean size) and at most 0.11 eV. In one more the two cells' lowest sites were unlike structures, 1.1 eV apart."], "meanings": "An adsorption energy is from the clean slab and the free atom, and is negative where the atom binds. A barrier for hopping is the highest saddle on the lowest route that was found from the adatom's lowest site to a copy of it, less that site's energy. A structure counts as rearranged, and not as a site, if an atom of the slab has left its place, or if the adatom lies over 2 Å below where it would touch the slab from above (by covalent radii). The capping Cl isn't counted in that height, so a site may lie between the caps or under them. At a site the Cl may have moved to the next hollow, but not off the slab.", "energies_eV": {"adsorption energy in the rearranged structure": {"RPBE": -4.241, "r²SCAN+rVV10": -3.996}}, "not_found": ["RPBE has no barrier for hopping in the easiest direction, as the starts that were followed sank or reacted on the learned potential. That is no proof that DFT has no site on the surface."], "sites_and_saddles_in_RPBE": {"rearranged structure": {"nearest_neighbours_A": "1 Co at 2.22, 1 Co at 2.23, 1 Cl at 2.30, 1 Cl at 2.33", "height_over_the_clean_slab's_outermost_atom_A": -0.05, "most_displaced_atom_of_the_slab": "Cl, by 1.75 Å, with its neighbours 1 Mo at 2.30 Å", "adatom's_Bader_charge_e": 1.03, "adatom's_Hirshfeld_moment_muB_along_the_top_layer's": -0.62, "change_in_the_work_function_eV": 0.03, "atoms_around_the_adatom_A": "Mo 0.00 0.00 0.00; Co 0.77 -1.04 -1.80; Co -0.55 1.21 -1.79; Cl 1.65 0.88 1.33; Cl -1.93 -1.01 0.82; Co -1.86 -1.02 -1.79; Co 1.97 1.18 -1.84; Co -0.53 -3.17 -1.82; Co -3.05 1.19 -1.89; Co -0.57 -0.28 -3.79; Co 3.22 -0.99 -1.88; Co 0.72 3.35 -1.80; Co 1.97 -3.15 -1.89"}}, "clean_surface": {"work_function_eV": {"RPBE": 4.94, "r²SCAN+rVV10": 5.08}, "largest_Hirshfeld_moment_of_an_atom_muB": {"RPBE": 1.83, "r²SCAN+rVV10": 1.88}}, "free_atom": {"moment_muB": {"RPBE": 6.0, "r²SCAN+rVV10": 6.0}}, "run_times": ["r²SCAN+rVV10 relaxation of a bulk metal in the DFT code (2 atoms): 14 s on 8 vCPUs (AMD EPYC).", "r²SCAN+rVV10 relaxation of a clean slab (68 atoms): 327 s on 16 vCPUs (AMD EPYC).", "RPBE relaxation of a bulk metal in the DFT code (2 atoms): 13 s on 8 vCPUs (AMD EPYC).", "RPBE relaxation of a clean slab, 2 runs (68 atoms): 40 to 719 s each on 16 vCPUs (AMD EPYC, Intel Xeon).", "search for sites and paths on the learned potential PET-OMat-S v1.0.0 (69 atoms): 137 s on 8 vCPUs (AMD EPYC).", "RPBE single points that steer the search in the DFT code, 6 runs (69 atoms): 505 to 621 s each on 16 vCPUs (AMD EPYC, AMD EPYC 9755, Intel Xeon, Intel Xeon 6975P-C).", "search for sites and paths on the learned potential PET-OMat-S v1.0.0, corrected to the DFT points so far, 3 runs (69 atoms): 64 to 806 s each on 8 vCPUs (AMD EPYC).", "RPBE points that settle a minimum, and its search for lower states, in the DFT code (69 atoms): 543 s on 16 vCPUs (Intel Xeon).", "RPBE single point of a clean slab, with the search for lower states, in the DFT code (68 atoms): 711 s on 16 vCPUs (Intel Xeon).", "RPBE states of a free atom in the DFT code (1 atoms): 9 s on 8 vCPUs (AMD EPYC).", "r²SCAN+rVV10 single point of a clean slab, with the search for lower states, in the DFT code (68 atoms): 978 s on 16 vCPUs (Intel Xeon).", "r²SCAN+rVV10 states of a free atom in the DFT code (1 atoms): 32 s on 8 vCPUs (AMD EPYC).", "r²SCAN+rVV10 points that settle a minimum, and its search for lower states, in the DFT code (69 atoms): 1,409 s on 16 vCPUs (AMD EPYC)."]}